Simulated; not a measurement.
{"formula": "Ga4Al2O9", "space_group": "P-3c1", "property": "electronic permittivity and Born charges", "method": {"name": "HSE06 perturbation theory, with the ions held, on the structure from r²SCAN", "program": "dft", "known_error": "In our tests of HSE06 on 19 crystals without moments, the electronic permittivity was typically 2% from the measured one, and at worst 35% too low."}, "notes": ["Those differ slightly, which adds to the error of any difference between the runs, and can by itself fail a check.", "The indices and the reflectance, at normal incidence, hold well below the gap and above the vibrations, and the polarisability is by Clausius and Mossotti's relation. A single permittivity is a mean over directions, and the single index and the reflectance follow from the mean electronic permittivity. The principal indices are listed lowest first, and the birefringence is their spread.", "Tensors have x along a and y in the plane of a and b, and a Born tensor is that of the atom at its site's listed position, with a row for each direction of the field. An element's sites are numbered in the structure's order.", "The structure's stability wasn't tested in HSE06.", "The remaining notes are on the crystal's structure and ground state.", "The gap in r²SCAN is typically 20 to 30% too narrow, by our tests."], "caution": "Some of these results are doubtful; see the notes after them.", "values": {"electronic_permittivity": 3.56, "refractive_index": 1.89, "principal_refractive_indices": [1.872, 1.894, 1.894], "birefringence": 0.022, "reflectance_below_the_gap": 0.094, "electronic_polarisability_Å3_per_formula_unit": 15.3, "electronic_permittivity_tensor": [[3.59, 0, 0], [0, 3.59, 0], [0, 0, 3.5]], "born_charges_e": [{"site": "Ga1", "mean": 3.21, "tensor": [[3.28, -0.07, 0], [0.07, 3.28, 0], [0, 0, 3.09]]}, {"site": "Ga2", "mean": 3.28, "tensor": [[3.25, -0.02, 0], [0.02, 3.25, 0], [0, 0, 3.34]]}, {"site": "Al", "mean": 3.1, "tensor": [[3.11, 0.05, 0], [-0.05, 3.11, 0], [0, 0, 3.08]]}, {"site": "O1", "mean": -2.15, "tensor": [[-2.21, 0, 0], [0, -2.08, 0.37], [0, 0.49, -2.16]]}, {"site": "O2", "mean": -2.12, "tensor": [[-2.11, -0.14, 0.3], [-0.12, -2.17, -0.13], [0.4, -0.21, -2.09]]}]}, "structure": {"cell": {"a": 4.91, "c": 13.298}, "sites": [["Ga", "4d", "1/3", "2/3", 0.0228], ["Ga", "4d", "1/3", "2/3", 0.3121], ["Al", "4c", 0, 0, 0.1482], ["O", "6f", 0.2948, 0, 0.25], ["O", "12g", 0.0287, 0.3517, 0.9153]], "relaxed_in": "r²SCAN", "starting_structure": "a calculated one from the Alexandria database"}, "ground_state": {"method": "r²SCAN", "program": "dft", "energy_above_hull_meV_per_atom": 20, "magnetic_order": "none"}, "notes_on_the_results": {"notes": ["The field's k-mesh was a little too coarse. So HSE06's response is corrected by two thirds of the change that r²SCAN shows from that mesh to a converged one, since HSE06's electronic permittivity changed by about that share in our tests. Uncorrected, the mean electronic permittivity is 3.54."]}, "run_times": {"this_property": ["HSE06 single point (30 atoms, 9 k-points): 12 s on 16 vCPUs (AMD EPYC).", "HSE06 DFPT permittivity and Born charges with their ground state (30 atoms, 9 k-points): 4.8 min on 16 vCPUs (AMD EPYC).", "r²SCAN DFPT permittivity and Born charges with their ground state (30 atoms, 9 k-points): 57 s on 4 vCPUs (AMD EPYC).", "r²SCAN DFPT permittivity and Born charges with their ground state (30 atoms, 50 k-points, further k-points of its own for the field's response): 25 s on 16 vCPUs (AMD EPYC).", "Together these used 90 vCPU-minutes."]}}